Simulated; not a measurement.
{"series": "A radical breaks one of a surface atom's bonds (the etchant: F; the surface: Si(100)-(2×1), with one F on each dimer atom; the site: 1; the atom's end groups: F; the atom's bonds to the solid: 3; the atom that the radical attacks: the reacting one; the kind of bond: one to the solid)", "what_changes": "the bond", "about": "These values are gathered from the members' own records, and the series may have further members that aren't given here. A pair of members is compared in the methods that have both. The methods disagree on it if two put it in opposite orders, each by more than any stated margin, and it's otherwise too close to tell if one is within that margin. Signs are counted likewise. A percentage is null where the mean size is within the margin. Agreement between methods doesn't show that they're right.", "quantities": [{"quantity": "the largest rise on the whole way from the reactants to the products, any desorption included, in eV"}, {"quantity": "the reaction energy, in eV", "methods_and_checks": ["Plane-wave PAW DFT on slabs in the DFT code, with no zero-point terms. A learned potential proposed the structures, r²SCAN+rVV10 converged them, and any other method is a single point on those. For five abstractions of H from silanes and germane by H or Br atoms in the gas, whose measured activation energies are 0.03 to 0.22 eV, r²SCAN+rVV10 and HSE06-D3(BJ) gave no barrier, and CCSD(T) on r²SCAN+rVV10's paths was 67% too low, so all missed our mark. The highest step of one atom's removal didn't predict the measured activation energies of eight whole etches of Si and SiO₂, and missed our mark. Three of those, all by halogens or their atoms, had a stage for which no path to a stable product was found, and the other five were off by 0.8 eV on average (about 80%). RPBE has no dispersion term, so can put a state that dispersion binds, as it does a large adsorbed molecule, far too high. The methods' agreement is therefore also counted without it. A value “on a cluster” is a hybrid's on the slab, corrected to the named method on a cluster that is cut from it, and so isn't independent of that hybrid's."], "members": [{"member": "to *Si (a back bond)", "note": "Its own record lists a doubt. A search for the etchant's first reaction there has a record of its own.", "r²SCAN+rVV10": -3.74, "CCSD(T) on a cluster": -3.53, "HSE06-D3(BJ)": -3.48, "rev-vdW-DF2": -3.83, "RPBE": -3.32, "ωB97M-V on a cluster": -3.59}, {"member": "to *SiF (a dimer bond)", "note": "Its own record lists a doubt.", "r²SCAN+rVV10": -4.07, "CCSD(T) on a cluster": -3.9, "HSE06-D3(BJ)": -3.84, "rev-vdW-DF2": -4.14, "RPBE": -3.57, "ωB97M-V on a cluster": -3.94}], "agreement": {"margin": 0.03, "all methods but CCSD(T) on a cluster and RPBE and ωB97M-V on a cluster": {"on_each_member's_sign": {"agree": 2, "disagree": 0}, "on_each_pair's_order": {"agree": 1, "disagree": 0}}, "all methods": {"on_each_member's_sign": {"agree": 2, "disagree": 0}, "on_each_pair's_order": {"agree": 1, "disagree": 0}}, "HSE06-D3(BJ) against r²SCAN+rVV10": {"on_each_member's_sign": {"agree": 2, "disagree": 0}, "on_each_pair's_order": {"agree": 1, "disagree": 0}, "mean_difference": 0.245, "mean_absolute_difference_as_percent_of_the_mean_size": 6.3, "mean_absolute_difference_in_changes_between_members_as_percent_of_their_mean_size": 9.1}, "rev-vdW-DF2 against r²SCAN+rVV10": {"on_each_member's_sign": {"agree": 2, "disagree": 0}, "on_each_pair's_order": {"agree": 1, "disagree": 0}, "mean_difference": -0.08, "mean_absolute_difference_as_percent_of_the_mean_size": 2.0, "mean_absolute_difference_in_changes_between_members_as_percent_of_their_mean_size": 6.1}, "CCSD(T) on a cluster against r²SCAN+rVV10": {"on_each_member's_sign": {"agree": 2, "disagree": 0}, "on_each_pair's_order": {"agree": 1, "disagree": 0}, "mean_difference": 0.19, "mean_absolute_difference_as_percent_of_the_mean_size": 4.9, "mean_absolute_difference_in_changes_between_members_as_percent_of_their_mean_size": 12.1}, "RPBE against r²SCAN+rVV10": {"on_each_member's_sign": {"agree": 2, "disagree": 0}, "on_each_pair's_order": {"agree": 1, "disagree": 0}, "mean_difference": 0.46, "mean_absolute_difference_as_percent_of_the_mean_size": 11.8, "mean_absolute_difference_in_changes_between_members_as_percent_of_their_mean_size": 24.2}, "ωB97M-V on a cluster against r²SCAN+rVV10": {"on_each_member's_sign": {"agree": 2, "disagree": 0}, "on_each_pair's_order": {"agree": 1, "disagree": 0}, "mean_difference": 0.14, "mean_absolute_difference_as_percent_of_the_mean_size": 3.6, "mean_absolute_difference_in_changes_between_members_as_percent_of_their_mean_size": 6.1}}}]}